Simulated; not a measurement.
{"formula": "Li5WO5", "space_group": "C2/m", "property": "refractive index and optical absorption", "method": {"name": "r²SCAN+U by independent particles, moved to HSE06's gap, without excitons, local fields, phonons or spin–orbit coupling", "program": "dft", "known_error": "We have no test on magnets, and in our tests on 54 other crystals with direct gaps over 1.2 eV, it missed the refractive index measured below the gap by 3% on average."}, "notes": ["In a magnet one shift for all transitions is crude, and those within an ion's own shell, which colour many such crystals, are missing. If p, d or f levels of W form a band edge, spin–orbit coupling mixes them, which can brighten a weak or forbidden transition, though not one that parity forbids, and can shrink the spread between polarisations.", "Spin–orbit coupling, which is left out, may change the gap and this spectrum.", "The onsets share the error of HSE06's gap. In our one test on a magnet of a 4d or 5d metal HSE06's gap was about 2 eV wider than the measured one, and in 44 magnetic insulators of 3d metals it missed by 0.7 eV on average.", "The remaining notes are on the crystal's structure and ground state.", "The gap in r²SCAN+U may be too narrow, but a U on Mo or W can also open a gap in a crystal that is really a metal.", "The magnetic orders were compared without spin–orbit coupling, which is strong on W, and can change which is lowest.", "r²SCAN+U can choose the wrong magnetic order, or give one to a crystal that really has none.", "A U can give moments to a compound with one d electron that really has none, as it does the metal SrVO₃, and VO₂, whose ions really pair."], "caution": "Some of these results are doubtful; see the notes after them.", "values": {"refractive_index_at_long_wavelengths": 2.0, "electronic_permittivity": 4.01, "refractive_index_at_589_nm": 2.1, "refractive_index_at_589_nm_by_polarisation": {"at 30° from a": 1.96, "at 50° from c": 2.07, "along b": 2.25}, "birefringence_at_long_wavelengths": 0.132, "birefringence_at_589_nm": 0.287, "abbe_number": null, "onset_of_direct_absorption_at_1_per_μm_eV": 1.87, "onset_above_band_gap_eV": 0.7, "onset_of_direct_absorption_at_10_per_μm_eV": 2.86, "direct_absorption_at_589_nm_per_μm": 0.35, "efficiency_of_an_ideal_solar_cell_0.5_μm_thick_by_direct_absorption_percent": 12.0}, "structure": {"cell": {"a": 9.721, "b": 3.995, "c": 5.792, "beta": 110.72}, "sites": [["Li", "2a", 0, 0, 0], ["Li", "4i", 0.2863, 0, 0.1621], ["Li", "4i", 0.3139, 0, 0.6345], ["W", "2c", 0, 0, 0.5], ["O", "2d", 0, 0.5, 0.5], ["O", "4i", 0.1454, 0, 0.3215], ["O", "4i", 0.1567, 0, 0.8132]], "relaxed_in": "r²SCAN+U (U = 3 eV on W)", "starting_structure": "a calculated one, made by putting other elements into a structure from the Materials Project or the Crystallography Open Database and relaxing it with the learned potential PET-OMat"}, "ground_state": {"method": "r²SCAN+U", "program": "dft", "energy_above_hull_meV_per_atom": 43, "magnetic_order": "antiferromagnetic"}, "notes_on_the_results": {"notes": ["Every transition is moved down by 0.14 eV, which makes the least direct gap 1.46 eV, as in HSE06. The band gap in HSE06 is 1.17 eV, and without phonons nothing is absorbed between the two.", "The transition across r²SCAN+U's least direct gap is forbidden or nearly so: its Kane energy 2|p|²/m is under 0.01 eV. The first transition at that point whose mean Kane energy is 1 eV or more lies 3.02 eV higher.", "Direct absorption that is under 1 per μm, but can still matter in a thick piece, begins at the least direct gap of 1.46 eV.", "Some polarisation reaches 1 per μm at 1.81 eV, and each has done so by 2.34 eV. But they don't all reach it at once until 4.22 eV.", "Up to 8 eV, the mean ε₂, smoothed by 0.1 eV, has peaks of 2.5 at 2.9 eV and 4.4 at 5.2 eV.", "Light of 589 nm lies above the direct gap, so the index there is the real part of a complex one, which we haven't tested and which can change fast with the wavelength. The mean index rises by 0.1298 from 656 to 486 nm, for an Abbe number of 8.5, which doesn't count, since the crystal absorbs at or near those wavelengths.", "Sunlight (AM1.5G) offers 41.2 mA/cm² above the band gap of 1.17 eV, of which a film 500 nm thick on a mirror, with no reflection at its front, absorbs 15.3 by direct transitions. With only the radiative loss of a perfect absorber with that gap, a film's efficiency would be 12.0%.", "HSE06 can hold up moments and open a false gap in a compound of a 4d or 5d metal that is really a metal, as many ruthenates and molybdates are.", "The remaining notes are on the crystal's structure and ground state.", "The lowest calculated mixture of competing phases rests on the fitted energy of W, with which that metal's compounds are usually off by 0.1 eV for each of its atoms, and seldom by over 0.3. Alloys and other metal-rich compounds of W are left out in r²SCAN+U, and one of them might lower the mixture.", "Against the structure on which the magnetic orders were first compared, the lowest one's relaxation strains the crystal by up to 2.0% and shifts atoms by up to 0.06 Å."]}, "run_times": {"this_property": ["HSE06 single point with band energies, 2 runs (22 atoms, 48 k-points, bands at 10 k-points, spin-polarised): 71 to 78 s each on 16 vCPUs (Intel Xeon).", "PBEsol+U single point, 2 runs (22 atoms, 12 k-points, spin-polarised): 10 to 12 s each on 4 vCPUs (Intel Xeon).", "PBEsol+U search for the lowest filling of the orbitals (22 atoms, 12 k-points, spin-polarised, light settings): 51 s on 4 vCPUs (Intel Xeon).", "r²SCAN+U single point with independent-particle optics (22 atoms, 210 k-points, 122 bands, k·p interpolation between the k-points, spin-polarised): 70 s on 16 vCPUs (Intel Xeon).", "r²SCAN+U single point with independent-particle optics (22 atoms, 210 k-points, 1 k-point for the optics, 39 empty bands, spin-polarised): 42 s on 16 vCPUs (Intel Xeon).", "Together these used 74 vCPU-minutes."]}}